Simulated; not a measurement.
{"material": "amorphous C₄₅H₄₅B₁₀ at 2.194 g/cm³", "nominal_atomic_percent": {"B": 10.0, "C": 45.0, "H": 45.0}, "how_its_cells_were_made": "Learned potentials (NEPs) cooled 6 melts of about 147 atoms (starting temperature 4000 K) at 8.8 to 560 K/ps, at the stated density. Of several coolings of each, the amorphous one of lowest energy was annealed by the learned potential PET-MAD. The amorphous ones were 6 from NEP89. VASP, in r²SCAN+rVV10 without spin, then relaxed each glass's atoms at 0 K. Springs hindered gas molecules from forming while it was hot. The density is an input. So fast a quench leaves far more dangling bonds than a real film has, and the composition may really crystallise or unmix.", "cell": "Number 5 of 6. One cell's values scatter about the glass's.", "atoms_in_the_cell": {"B": 15, "C": 67, "H": 67}, "structure": {"method": "A learned potential's quench, last relaxed in r²SCAN+rVV10 by our DFT code.", "cubic_cell_side_angstrom": 9.217, "positions_angstrom": {"B": [[5.36, 8.58, 4.04], [3.54, 3.58, 6.28], [2.42, 7.94, 4.03], [8.4, 7.58, 1.62], [2.1, 2.43, 3.19], [4.56, 2.23, 5.83], [8.99, 7.04, 4.51], [6.76, 5.34, 3.79], [7.0, 4.03, 6.31], [7.22, 7.68, 5.04], [2.23, 5.62, 2.14], [4.91, 0.05, 9.11], [7.41, 8.64, 9.2], [9.2, 2.26, 2.17], [6.45, 0.96, 1.91]], "C": [[2.22, 0.29, 1.11], [2.87, 4.24, 5.08], [7.27, 7.46, 2.72], [1.12, 0.41, 6.18], [3.24, 6.48, 6.93], [4.38, 0.57, 3.89], [1.77, 1.63, 5.61], [3.63, 0.75, 0.7], [0.97, 5.58, 7.56], [2.97, 1.99, 6.45], [1.08, 4.32, 8.47], [4.45, 5.51, 1.98], [6.15, 9.08, 0.87], [1.74, 5.16, 5.21], [2.75, 1.79, 7.88], [5.2, 3.48, 2.23], [7.01, 2.5, 6.62], [0.66, 7.64, 2.24], [6.79, 8.6, 3.6], [1.35, 1.67, 8.31], [6.4, 7.0, 6.4], [6.51, 4.33, 4.9], [3.81, 5.66, 8.04], [2.96, 0.14, 4.05], [4.4, 4.21, 1.19], [4.74, 1.98, 4.29], [8.82, 0.9, 2.85], [1.88, 6.04, 6.46], [8.1, 8.78, 5.78], [8.1, 6.48, 0.53], [7.34, 0.73, 3.2], [0.08, 0.12, 5.23], [5.86, 4.97, 2.47], [4.63, 7.99, 8.16], [3.79, 1.61, 8.73], [3.28, 7.9, 7.47], [1.23, 1.25, 0.51], [7.72, 6.56, 3.84], [6.11, 2.45, 1.58], [8.32, 5.05, 0.89], [3.48, 6.83, 3.83], [3.41, 5.49, 3.1], [1.36, 4.4, 1.8], [5.65, 1.8, 6.88], [6.18, 2.39, 0.05], [4.69, 6.62, 8.9], [0.49, 2.95, 8.11], [7.6, 7.13, 8.63], [0.63, 0.57, 7.56], [0.57, 4.85, 0.6], [0.93, 3.35, 2.81], [0.85, 8.01, 3.72], [0.54, 0.44, 3.93], [0.41, 4.41, 5.19], [2.63, 6.78, 1.12], [3.54, 4.23, 3.87], [4.28, 4.38, 7.45], [5.22, 1.62, 8.37], [4.15, 6.75, 1.11], [1.72, 8.02, 1.16], [9.18, 3.7, 3.94], [7.2, 6.43, 7.47], [1.91, 1.22, 4.15], [5.63, 8.13, 7.01], [4.73, 7.21, 4.09], [7.31, 4.98, 7.48], [4.39, 3.18, 3.44]], "H": [[5.7, 6.28, 9.0], [5.09, 8.63, 6.2], [0.95, 6.43, 8.23], [7.08, 2.85, 1.86], [4.52, 3.63, 8.17], [0.77, 6.53, 2.39], [7.66, 2.19, 7.42], [5.78, 6.21, 6.0], [2.16, 0.62, 2.12], [5.92, 8.2, 1.44], [1.35, 2.18, 1.08], [0.38, 3.75, 6.04], [6.51, 3.4, 4.35], [8.42, 8.63, 0.83], [7.38, 0.38, 5.89], [8.17, 4.6, 7.99], [2.81, 8.93, 3.0], [0.1, 2.9, 7.12], [3.01, 5.36, 8.69], [3.93, 6.44, 6.1], [1.67, 5.8, 4.34], [3.28, 8.62, 6.66], [6.39, 8.81, 7.36], [3.53, 3.7, 0.8], [4.56, 0.53, 2.8], [8.54, 2.66, 1.29], [8.67, 2.79, 4.27], [1.13, 7.93, 0.25], [7.67, 4.3, 0.49], [2.2, 3.89, 1.34], [6.41, 6.99, 2.25], [4.65, 3.46, 5.73], [0.87, 5.87, 0.52], [8.25, 4.99, 1.96], [2.37, 6.4, 0.15], [2.13, 4.09, 8.62], [7.16, 1.96, 9.09], [7.77, 0.35, 8.56], [3.65, 1.11, 6.21], [8.83, 2.79, 8.73], [9.18, 6.76, 5.62], [1.06, 2.43, 5.64], [5.45, 6.4, 4.04], [2.44, 8.11, 8.12], [5.81, 1.95, 4.18], [9.21, 5.64, 7.12], [8.81, 0.84, 7.54], [6.43, 5.1, 1.57], [0.21, 0.9, 0.57], [5.88, 0.82, 6.52], [1.42, 6.97, 6.17], [8.4, 4.3, 3.49], [6.52, 4.71, 8.18], [6.27, 3.39, 8.86], [4.52, 7.64, 1.59], [0.67, 8.84, 8.1], [2.93, 2.34, 2.34], [8.33, 8.44, 6.78], [8.99, 0.21, 2.05], [8.85, 5.14, 5.39], [7.42, 2.06, 5.71], [5.07, 4.38, 0.37], [7.16, 1.48, 3.96], [5.21, 4.64, 6.96], [5.44, 4.55, 5.01], [4.09, 1.24, 1.54], [1.83, 8.8, 6.09]]}}, "density": {"method": "It's an input.", "g_per_cm3": 2.19}, "pressure": {"method": "The static pressure at that density, in r²SCAN+rVV10 by our DFT code.", "known_error": "It was within 1.5 GPa of VASP's in 19 films. It depends on the quench, and isn't a prediction of a deposited film's stress.", "caution": "Some of these results are doubtful; see the notes after them.", "gpa": 20.4, "notes_on_the_results": {"caution": ["At this density the quenched network is strongly compressed, so the values below aren't those of a film that is free of stress."]}}, "thermal_conductivity": {"method": "Calculated by the harmonic theory of Allen and Feldman, in r²SCAN+rVV10 without spin, by our plane-wave PAW DFT code. That relaxed the cell's atoms again at its volume, to 0.003 eV/Å, and found its force constants by perturbation theory, at 500 eV and the k-point (¼, ¼, ¼). They were interpolated to 4×4×4 wavevectors. The long-ranged forces of the Born charges are left out in this cell, where the filled and empty levels at that k-point, which may be a defect's, lie within 0.5 eV, and the levels there are smeared by 0.05 eV. A mode's diffusivity sums its couplings to the others by the heat flux, and we gave that sum's delta function a Gaussian's standard deviation of 2.4 meV, which is four spacings of the lower half of the modes. The modes have Bose–Einstein statistics, and the structure is frozen at every temperature. Anharmonicity, the long free paths of sound waves, any electrons' heat and a film's interfaces are left out.", "known_error": "It failed its check, and can read far too low. For 17 films of silicon nitride, silicon and carbon at room temperature, it gave a median 0.7 of the measured value, and 0.4 to 1.0 for eight in ten. It told them apart no better than one constant does. Hydrogenated silicon came out at a third of the measured value, and a bulk diamond-like carbon at under a tenth. Three carbon films read 0.8 to 1.5 at room temperature, and 0.4 to 0.9 at 100 K.", "cautions": ["Some of these results are doubtful; see the notes after them."], "at_300_k_w_per_m_k": 1.39, "along_x_y_and_z_at_300_k_w_per_m_k": [1.29, 1.45, 1.43], "by_temperature_w_per_m_k": {"100 K": 0.424, "150 K": 0.718, "200 K": 0.98, "250 K": 1.2, "300 K": 1.39, "400 K": 1.68, "500 K": 1.88, "600 K": 2.02}, "notes_on_the_results": {"cautions": ["In this cell, halving or doubling the Gaussian changes the value at 100 K by 24%."]}}, "run_times": ["r²SCAN+rVV10 relaxation, perturbation theory and Allen–Feldman sums in our DFT code (149 atoms): 519 s on 16 vCPUs (AMD EPYC)."]}